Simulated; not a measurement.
{"material": "Y₂Au on SiGe(110)", "family": "metallic compounds on silicon and germanium", "design": {"semiconductor": "SiGe", "face": "(110)", "contact": "Y2Au"}, "name": "Y₂Au on SiGe(110)", "semiconductor": "SiGe", "semiconductor_face": "(110)", "contact": "Y2Au", "contact_structure": "relaxed from COD 2018284", "contact_space_group": "Pnma", "spin": "none, so any magnetic order is left out", "terminating_element": null, "segregated_element": null, "method": "Periodic cells of alternating semiconductor and contact, each with two interfaces and its own orientation of the contact, which takes the strain. The learned potential PET-MAD chose each cell's endings and arrangement. Our DFT code then relaxed all but the semiconductor's middle in r²SCAN (PAW, 480 eV). A barrier joins r²SCAN's Fermi level to the bulk's HSE06 band edges through the electrostatic potential in that middle, with spin–orbit coupling in the valence edge. It and the interface energy are means of the cell's two interfaces. The interface energy is against the bulk semiconductor and the strained contact, whose strain energy is the learned potential's, at the chemical potentials given, and against the pure element for any added atoms. A relaxation has settled once its forces are under 0.12 eV/Å and the next step promises under 0.03 eV, or once they are under 0.35 eV/Å and two steps have gained under 0.03 eV.", "check_against_measurements": {"summary": "This method failed its comparison with measurements on such contacts. Against published barriers of 12 compound contacts on Si and Ge, half of them sputtered nitrides and most with one reading, it was 0.30 eV off (root mean square). The difference between two contacts was 0.36 eV off, which is worse than the 0.26 eV of predicting none, and had the right sign in only 7 of 18 pairs that differ by 0.2 eV or more. Three of the nitrides, including the worst miss, had an amorphous layer at the interface, which the calculation lacks, but it fails without them too. SiGe and interface energies are unchecked. So these values are this method's, and aren't known to be a real contact's.", "properties": {}}, "notes": ["every interface is clean and at 0 K; the search lets the outer 3 to 4 Å of each crystal mix, which for a reactive metal can take up most or all of the contact, as that may be only 11 Å thick", "the search is short and can miss the lowest arrangement, and the barriers have no image lowering or band bending", "the k-mesh is shifted to leave out the zone's centre, so states at a band's very edge aren't sampled; a negative barrier means that the Fermi level lies in the band, and its size is rough", "VASP supplied the band edges' small steps from the k-mesh to the true extrema, and the spin–orbit shift", "SiGe is an ordered crystal, which stands for the alloy with equal parts"], "caution": "Some of these results are doubtful; see the notes after them.", "electron_barrier_eV": 0.53, "hole_barrier_eV": 0.5, "hse06_band_gap_eV": 1.03, "interface_energy_J_per_m2": -0.8, "values_are": "means over the cells", "cells_without_a_result": 0, "barrier_standard_error_eV": 0.1, "barrier_standard_error_is": "from the 0.14 eV by which such a contact's cells usually scatter", "chemical_potentials_against_the_elements_eV": {"Si": 0.01, "Ge": 0.01, "Y": -0.55, "Au": -1.11}, "cells": [{"contact_face": "(001)", "contact_strains_percent": [-3.5, -5.0], "area_angstrom2": 65.2, "formula": "Au15Ge41Si42Y34", "electron_barrier_eV": 0.5, "hole_barrier_eV": 0.53, "interface_energy_J_per_m2": -0.74, "rough_electron_barriers_at_the_semiconductors_upper_and_lower_faces_from_the_field_in_its_middle_eV": [0.38, 0.63], "k_mesh": [4, 4, 1], "largest_force_eV_per_angstrom": 0.058, "relaxation_settled": true, "thickest_mixed_layer_angstrom": 4.8, "contact_atoms": 49, "contact_atoms_over_3.6_angstrom_from_the_semiconductors": 21, "structure_from_the_learned_potential": {"lattice_angstrom": [[3.921, 5.545, 0.0], [-7.841, 5.545, 0.0], [0.456, -1.629, 45.689]], "species": ["Au", "Y", "Au", "Ge", "Y", "Au", "Si", "Si", "Y", "Si", "Y", "Y", "Ge", "Ge", "Y", "Y", "Ge", "Si", "Ge", "Si", "Si", "Ge", "Si", "Ge", "Si", "Ge", "Ge", "Si", "Si", "Si", "Si", "Ge", "Ge", "Ge", "Si", "Si", "Si", "Ge", "Ge", "Ge", "Si", "Si", "Si", "Ge", "Ge", "Ge", "Si", "Si", "Si", "Ge", "Ge", "Ge", "Si", "Si", "Si", "Ge", "Ge", "Ge", "Si", "Si", "Si", "Ge", "Ge", "Ge", "Si", "Si", "Si", "Ge", "Ge", "Ge", "Ge", "Ge", "Si", "Ge", "Si", "Si", "Ge", "Si", "Si", "Si", "Ge", "Ge", "Si", "Ge", "Ge", "Ge", "Si", "Y", "Y", "Si", "Si", "Y", "Y", "Y", "Ge", "Au", "Si", "Y", "Ge", "Au", "Si", "Y", "Au", "Au", "Y", "Y", "Y", "Y", "Au", "Au", "Y", "Y", "Y", "Y", "Au", "Au", "Y", "Y", "Y", "Y", "Au", "Au", "Y", "Y", "Y", "Y", "Au", "Au", "Y", "Y", "Y", "Y"], "cartesian_positions_angstrom": [[-4.357, 4.054, -15.602], [-3.166, 8.052, -15.731], [0.685, 5.248, -14.851], [-1.981, 5.502, -15.241], [-1.206, 2.651, -15.128], [1.827, 2.705, -15.259], [-6.779, 5.804, -15.342], [-5.827, 4.389, -13.484], [-0.475, 7.308, -13.122], [-3.414, 8.111, -12.872], [2.97, 5.062, -13.04], [-3.011, 5.11, -12.561], [-1.551, 2.445, -12.197], [0.106, 4.413, -12.071], [-6.224, 7.352, -12.501], [-2.148, 9.513, -10.642], [-1.828, 6.796, -9.902], [0.08, 5.416, -9.863], [-2.046, 1.499, -9.881], [-0.085, 0.209, -9.915], [-3.919, 5.59, -9.798], [-5.839, 7.114, -9.756], [-1.968, 8.244, -7.888], [-3.922, 9.748, -7.922], [-1.972, 2.816, -7.87], [-3.943, 4.157, -7.852], [0.038, 4.131, -7.834], [1.988, 2.779, -7.762], [-3.94, 5.525, -5.883], [-7.818, 5.536, -5.91], [0.006, 5.547, -5.897], [-1.976, 6.909, -5.882], [-5.868, 6.925, -5.843], [1.975, 6.935, -5.914], [-1.96, 8.317, -3.921], [-5.881, 8.317, -3.921], [-1.96, 2.772, -3.921], [-3.921, 4.158, -3.921], [-3.921, 9.703, -3.921], [0.0, 4.158, -3.921], [-3.921, 5.545, -1.96], [0.0, 0.0, -1.96], [0.0, 5.545, -1.96], [-1.96, 6.931, -1.96], [-5.881, 6.931, -1.96], [1.96, 6.931, -1.96], [-1.96, 8.317, 0.0], [-5.881, 8.317, 0.0], [-1.96, 2.772, 0.0], [-3.921, 4.158, 0.0], [-3.921, 9.703, 0.0], [0.0, 4.158, 0.0], [-3.921, 5.545, 1.96], [-7.841, 5.545, 1.96], [0.0, 5.545, 1.96], [-1.96, 6.931, 1.96], [-5.881, 6.931, 1.96], [1.96, 6.931, 1.96], [-1.96, 8.317, 3.921], [1.96, 2.772, 3.921], [-1.96, 2.772, 3.921], [-3.921, 4.158, 3.921], [-3.921, 9.703, 3.921], [0.0, 4.158, 3.921], [-3.932, 5.544, 5.886], [-7.829, 5.539, 5.882], [-0.012, 5.562, 5.87], [-1.977, 6.946, 5.917], [-5.879, 6.946, 5.911], [1.969, 6.911, 5.851], [-3.939, 4.123, 7.82], [-0.001, 4.152, 7.809], [-1.969, 2.786, 7.769], [-3.904, 9.693, 7.846], [-5.884, 8.328, 7.906], [-1.962, 8.27, 7.95], [1.924, 6.971, 9.718], [-3.9, 5.529, 9.741], [-3.945, 11.094, 9.801], [-0.043, 5.499, 9.791], [-5.849, 6.904, 9.848], [-1.995, 6.959, 10.01], [-1.979, 3.235, 11.382], [-4.252, 9.846, 11.814], [0.146, 4.199, 11.818], [-3.987, 4.604, 11.935], [-5.063, 7.698, 12.039], [-0.034, 7.066, 12.33], [-0.076, 1.397, 12.616], [-2.814, 6.904, 12.817], [-2.176, 9.448, 13.028], [-1.961, 4.265, 14.146], [1.752, 4.09, 14.254], [-4.96, 6.368, 14.572], [1.437, 6.956, 14.914], [-3.288, 10.294, 15.318], [-0.066, 1.827, 15.492], [-1.544, 7.819, 15.527], [-3.925, 4.487, 16.289], [-0.215, 5.362, 16.495], [-4.294, 8.378, 16.668], [2.557, 5.462, 17.478], [1.077, 2.839, 17.504], [-2.871, 6.324, 17.843], [-5.806, 5.63, 18.149], [-1.922, 3.293, 17.81], [-3.939, 8.578, 19.574], [-0.256, 6.204, 19.427], [-1.134, 8.765, 20.507], [2.767, 5.887, 20.339], [-3.305, 5.429, 20.65], [0.505, 2.715, 20.382], [-6.576, 5.189, 21.991], [-2.604, 2.354, 22.021], [-4.906, 7.477, 22.23], [-0.924, 4.719, 22.193], [-1.974, 7.48, 23.026], [1.946, 4.66, 22.868], [-3.981, 4.643, 24.316], [0.04, 1.984, 24.08], [-2.882, 10.198, 24.957], [0.882, 7.524, 24.976], [-4.532, 7.877, 25.186], [-0.747, 5.176, 25.156], [-1.432, 8.229, 27.027], [2.588, 5.603, 26.276], [-3.087, 5.892, 26.918], [0.854, 3.148, 26.658], [-6.048, 5.963, 27.674], [-2.035, 3.129, 27.685], [-4.675, 8.98, 28.751], [0.268, 5.428, 28.704]]}, "structure_relaxed_in_r2scan": {"lattice_angstrom": [[3.921, 5.545, 0.0], [-7.841, 5.545, 0.0], [0.476, -1.651, 45.663]], "species": ["Au", "Y", "Au", "Ge", "Y", "Au", "Si", "Si", "Y", "Si", "Y", "Y", "Ge", "Ge", "Y", "Y", "Ge", "Si", "Ge", "Si", "Si", "Ge", "Si", "Ge", "Si", "Ge", "Ge", "Si", "Si", "Si", "Si", "Ge", "Ge", "Ge", "Si", "Si", "Si", "Ge", "Ge", "Ge", "Si", "Si", "Si", "Ge", "Ge", "Ge", "Si", "Si", "Si", "Ge", "Ge", "Ge", "Si", "Si", "Si", "Ge", "Ge", "Ge", "Si", "Si", "Si", "Ge", "Ge", "Ge", "Si", "Si", "Si", "Ge", "Ge", "Ge", "Ge", "Ge", "Si", "Ge", "Si", "Si", "Ge", "Si", "Si", "Si", "Ge", "Ge", "Si", "Ge", "Ge", "Ge", "Si", "Y", "Y", "Si", "Si", "Y", "Y", "Y", "Ge", "Au", "Si", "Y", "Ge", "Au", "Si", "Y", "Au", "Au", "Y", "Y", "Y", "Y", "Au", "Au", "Y", "Y", "Y", "Y", "Au", "Au", "Y", "Y", "Y", "Y", "Au", "Au", "Y", "Y", "Y", "Y", "Au", "Au", "Y", "Y", "Y", "Y"], "cartesian_positions_angstrom": [[-4.404, 4.071, -15.616], [-3.22, 8.008, -15.711], [0.705, 5.269, -14.77], [-1.958, 5.478, -15.21], [-1.26, 2.633, -15.075], [1.782, 2.695, -15.229], [-6.759, 5.764, -15.416], [-5.854, 4.385, -13.475], [-0.525, 7.326, -13.087], [-3.436, 8.15, -12.833], [2.97, 5.083, -12.98], [-3.054, 5.131, -12.545], [-1.57, 2.485, -12.149], [0.07, 4.43, -12.022], [-6.233, 7.394, -12.486], [-2.088, 9.543, -10.638], [-1.836, 6.822, -9.877], [0.066, 5.441, -9.816], [-2.031, 1.497, -9.859], [-0.097, 0.16, -9.88], [-3.899, 5.612, -9.752], [-5.862, 7.06, -9.734], [-1.956, 8.271, -7.857], [-3.928, 9.731, -7.904], [-1.964, 2.818, -7.851], [-3.926, 4.174, -7.829], [0.049, 4.131, -7.815], [1.99, 2.761, -7.76], [-3.935, 5.537, -5.867], [-7.819, 5.532, -5.903], [0.006, 5.549, -5.888], [-1.97, 6.916, -5.875], [-5.874, 6.922, -5.84], [1.976, 6.931, -5.907], [-1.96, 8.317, -3.921], [-5.881, 8.317, -3.921], [-1.96, 2.772, -3.921], [-3.921, 4.158, -3.921], [-3.921, 9.703, -3.921], [0.0, 4.158, -3.921], [-3.921, 5.545, -1.96], [0.0, 0.0, -1.96], [0.0, 5.545, -1.96], [-1.96, 6.931, -1.96], [-5.881, 6.931, -1.96], [1.96, 6.931, -1.96], [-1.96, 8.317, 0.0], [-5.881, 8.317, 0.0], [-1.96, 2.772, 0.0], [-3.921, 4.158, 0.0], [-3.921, 9.703, 0.0], [0.0, 4.158, 0.0], [-3.921, 5.545, 1.96], [-7.841, 5.545, 1.96], [0.0, 5.545, 1.96], [-1.96, 6.931, 1.96], [-5.881, 6.931, 1.96], [1.96, 6.931, 1.96], [-1.96, 8.317, 3.921], [1.96, 2.772, 3.921], [-1.96, 2.772, 3.921], [-3.921, 4.158, 3.921], [-3.921, 9.703, 3.921], [0.0, 4.158, 3.921], [-3.934, 5.538, 5.882], [-7.835, 5.538, 5.875], [-0.012, 5.565, 5.866], [-1.981, 6.943, 5.92], [-5.883, 6.941, 5.904], [1.968, 6.916, 5.849], [-3.945, 4.116, 7.808], [-0.002, 4.164, 7.802], [-1.967, 2.792, 7.762], [-3.916, 9.688, 7.825], [-5.89, 8.323, 7.889], [-1.968, 8.275, 7.944], [1.935, 6.984, 9.711], [-3.927, 5.493, 9.739], [-3.95, 11.077, 9.774], [-0.028, 5.525, 9.768], [-5.851, 6.893, 9.83], [-2.02, 6.934, 10.002], [-1.934, 3.206, 11.387], [-4.219, 9.83, 11.795], [0.197, 4.194, 11.754], [-3.964, 4.555, 11.909], [-5.102, 7.698, 12.018], [-0.006, 7.065, 12.314], [-0.069, 1.383, 12.616], [-2.828, 6.897, 12.742], [-2.144, 9.488, 12.992], [-1.96, 4.279, 14.106], [1.7, 4.126, 14.234], [-4.962, 6.454, 14.612], [1.42, 6.977, 14.918], [-3.342, 10.316, 15.16], [-0.036, 1.9, 15.439], [-1.496, 7.818, 15.47], [-3.882, 4.523, 16.236], [-0.15, 5.363, 16.476], [-4.142, 8.472, 16.705], [2.612, 5.518, 17.436], [1.211, 2.715, 17.456], [-2.9, 6.38, 17.834], [-5.803, 5.394, 18.148], [-1.848, 3.353, 17.712], [-4.039, 8.56, 19.606], [-0.258, 6.295, 19.348], [-1.171, 8.825, 20.484], [2.715, 5.884, 20.317], [-3.274, 5.413, 20.628], [0.45, 2.699, 20.312], [-6.597, 5.215, 21.967], [-2.611, 2.354, 22.031], [-4.894, 7.431, 22.249], [-0.919, 4.721, 22.189], [-1.98, 7.491, 23.017], [1.944, 4.639, 22.833], [-3.989, 4.65, 24.298], [0.064, 2.0, 24.081], [-2.87, 10.19, 24.946], [0.874, 7.533, 24.981], [-4.491, 7.857, 25.22], [-0.789, 5.21, 25.183], [-1.427, 8.234, 27.057], [2.562, 5.567, 26.23], [-3.089, 5.868, 26.953], [0.891, 3.187, 26.643], [-6.098, 5.979, 27.669], [-2.002, 3.079, 27.68], [-4.734, 8.964, 28.79], [0.253, 5.399, 28.714]]}}, {"contact_face": "(011)", "contact_strains_percent": [-5.0, -6.0], "area_angstrom2": 65.2, "formula": "Au12Ge41Si38Y29", "electron_barrier_eV": 0.57, "hole_barrier_eV": 0.47, "interface_energy_J_per_m2": -0.86, "k_mesh": [4, 4, 1], "largest_force_eV_per_angstrom": 0.079, "relaxation_settled": true, "thickest_mixed_layer_angstrom": 4.1, "contact_atoms": 41, "contact_atoms_over_3.6_angstrom_from_the_semiconductors": 15, "structure_from_the_learned_potential": {"lattice_angstrom": [[3.921, 5.545, 0.0], [-7.841, 5.545, 0.0], [1.395, -2.226, 42.066]], "species": ["Au", "Au", "Si", "Y", "Y", "Ge", "Ge", "Si", "Y", "Ge", "Y", "Y", "Ge", "Y", "Ge", "Si", "Ge", "Si", "Ge", "Si", "Si", "Si", "Ge", "Si", "Ge", "Ge", "Si", "Si", "Si", "Ge", "Ge", "Ge", "Si", "Si", "Si", "Ge", "Ge", "Ge", "Si", "Si", "Si", "Ge", "Ge", "Ge", "Si", "Si", "Si", "Ge", "Ge", "Ge", "Si", "Si", "Si", "Ge", "Ge", "Ge", "Si", "Si", "Si", "Ge", "Ge", "Ge", "Si", "Si", "Si", "Ge", "Ge", "Ge", "Ge", "Ge", "Ge", "Si", "Si", "Si", "Si", "Ge", "Ge", "Si", "Ge", "Ge", "Y", "Y", "Si", "Y", "Ge", "Y", "Si", "Ge", "Y", "Si", "Ge", "Si", "Y", "Y", "Au", "Au", "Y", "Y", "Au", "Au", "Y", "Y", "Y", "Y", "Au", "Au", "Y", "Y", "Y", "Y", "Au", "Au", "Y", "Y", "Y", "Y", "Au", "Au", "Y", "Y"], "cartesian_positions_angstrom": [[-7.998, 5.435, -16.856], [-2.827, 2.535, -15.358], [-5.169, 6.292, -15.404], [-4.431, 8.984, -14.774], [-2.421, 5.509, -14.488], [-1.594, 8.429, -14.085], [0.674, 4.68, -13.911], [2.688, 6.132, -13.497], [-5.91, 5.567, -12.578], [-3.09, 7.872, -12.206], [0.03, 7.04, -12.177], [-0.762, 3.003, -11.801], [-3.275, 4.485, -11.952], [2.444, 4.17, -11.384], [-5.81, 7.129, -9.935], [-0.014, 5.297, -9.878], [-1.982, 6.957, -9.899], [-7.662, 5.66, -9.813], [1.912, 6.859, -9.791], [-3.906, 5.522, -9.869], [-2.008, 2.703, -7.841], [-5.832, 8.358, -7.867], [-3.867, 9.764, -7.861], [-1.953, 8.322, -7.894], [-3.928, 4.156, -7.875], [-0.04, 4.102, -7.806], [-3.915, 5.537, -5.9], [-7.826, 5.561, -5.877], [-0.015, 5.538, -5.876], [-1.962, 6.941, -5.907], [-5.858, 6.946, -5.897], [1.95, 6.912, -5.86], [-1.96, 8.317, -3.921], [-5.881, 8.317, -3.921], [-1.96, 2.772, -3.921], [-3.921, 4.158, -3.921], [-3.921, 9.703, -3.921], [0.0, 4.158, -3.921], [-3.921, 5.545, -1.96], [0.0, 0.0, -1.96], [0.0, 5.545, -1.96], [-1.96, 6.931, -1.96], [-5.881, 6.931, -1.96], [1.96, 6.931, -1.96], [-1.96, 8.317, 0.0], [-5.881, 8.317, 0.0], [-1.96, 2.772, 0.0], [-3.921, 4.158, 0.0], [-3.921, 9.703, 0.0], [0.0, 4.158, 0.0], [-3.921, 5.545, 1.96], [-7.841, 5.545, 1.96], [0.0, 5.545, 1.96], [-1.96, 6.931, 1.96], [-5.881, 6.931, 1.96], [1.96, 6.931, 1.96], [-1.96, 8.317, 3.921], [1.96, 2.772, 3.921], [-1.96, 2.772, 3.921], [-3.921, 4.158, 3.921], [-3.921, 9.703, 3.921], [0.0, 4.158, 3.921], [-3.925, 5.542, 5.896], [-7.839, 5.53, 5.897], [-0.004, 5.572, 5.85], [-1.974, 6.953, 5.919], [-5.887, 6.923, 5.869], [1.976, 6.931, 5.887], [-0.012, 4.146, 7.766], [-3.926, 9.663, 7.844], [-3.926, 4.177, 7.876], [-1.992, 2.78, 7.847], [-5.876, 8.287, 7.843], [-1.958, 8.306, 7.936], [-0.093, 5.58, 9.704], [-5.673, 6.831, 9.755], [-3.899, 11.047, 9.896], [-3.795, 5.387, 9.959], [1.839, 6.976, 9.859], [-1.991, 7.064, 10.01], [0.205, 2.927, 10.776], [-5.143, 3.762, 12.046], [-2.299, 3.005, 12.198], [-4.213, 7.253, 12.322], [-3.94, 10.584, 12.361], [-0.025, 6.043, 12.509], [1.866, 3.876, 13.1], [-2.581, 4.947, 13.825], [-0.305, 2.198, 14.178], [-2.023, 7.363, 14.143], [-4.967, 5.23, 14.507], [1.523, 5.473, 14.845], [-3.556, 9.591, 15.216], [-3.563, 2.588, 15.416], [-0.803, 4.966, 15.9], [-5.674, 7.412, 15.807], [-3.245, 6.192, 16.746], [1.454, 4.152, 17.405], [2.884, 6.538, 16.853], [-1.27, 9.174, 17.64], [-0.475, 6.591, 18.758], [-6.452, 6.314, 18.387], [-1.671, 3.354, 18.449], [-3.781, 8.743, 19.311], [0.849, 3.477, 20.06], [-2.963, 6.178, 20.16], [-4.456, 3.882, 20.486], [2.445, 6.141, 20.706], [-5.753, 7.089, 21.752], [-0.881, 4.741, 21.973], [0.663, 7.521, 22.496], [-3.237, 10.153, 21.845], [-2.464, 7.54, 22.721], [-0.424, 1.986, 24.124], [-4.282, 4.642, 23.873], [2.419, 4.395, 23.914], [-1.599, 4.558, 24.899], [-5.129, 7.28, 24.7], [-6.353, 5.594, 26.706], [0.089, 6.952, 25.28]]}, "structure_relaxed_in_r2scan": {"lattice_angstrom": [[3.921, 5.545, 0.0], [-7.841, 5.545, 0.0], [1.415, -2.19, 42.005]], "species": ["Au", "Au", "Si", "Y", "Y", "Ge", "Ge", "Si", "Y", "Ge", "Y", "Y", "Ge", "Y", "Ge", "Si", "Ge", "Si", "Ge", "Si", "Si", "Si", "Ge", "Si", "Ge", "Ge", "Si", "Si", "Si", "Ge", "Ge", "Ge", "Si", "Si", "Si", "Ge", "Ge", "Ge", "Si", "Si", "Si", "Ge", "Ge", "Ge", "Si", "Si", "Si", "Ge", "Ge", "Ge", "Si", "Si", "Si", "Ge", "Ge", "Ge", "Si", "Si", "Si", "Ge", "Ge", "Ge", "Si", "Si", "Si", "Ge", "Ge", "Ge", "Ge", "Ge", "Ge", "Si", "Si", "Si", "Si", "Ge", "Ge", "Si", "Ge", "Ge", "Y", "Y", "Si", "Y", "Ge", "Y", "Si", "Ge", "Y", "Si", "Ge", "Si", "Y", "Y", "Au", "Au", "Y", "Y", "Au", "Au", "Y", "Y", "Y", "Y", "Au", "Au", "Y", "Y", "Y", "Y", "Au", "Au", "Y", "Y", "Y", "Y", "Au", "Au", "Y", "Y"], "cartesian_positions_angstrom": [[-8.063, 5.42, -16.876], [-2.869, 2.528, -15.331], [-5.124, 6.288, -15.39], [-4.444, 8.984, -14.762], [-2.414, 5.546, -14.479], [-1.576, 8.471, -14.034], [0.636, 4.687, -13.974], [2.708, 6.076, -13.444], [-5.898, 5.614, -12.578], [-3.048, 7.84, -12.173], [0.057, 7.023, -12.172], [-0.76, 3.003, -11.791], [-3.238, 4.49, -11.939], [2.428, 4.163, -11.342], [-5.844, 7.119, -9.922], [0.004, 5.328, -9.855], [-1.994, 6.962, -9.884], [-7.686, 5.654, -9.789], [1.919, 6.88, -9.783], [-3.91, 5.516, -9.863], [-2.007, 2.71, -7.82], [-5.842, 8.352, -7.852], [-3.878, 9.753, -7.849], [-1.952, 8.327, -7.875], [-3.929, 4.162, -7.865], [-0.042, 4.103, -7.798], [-3.915, 5.539, -5.896], [-7.829, 5.559, -5.871], [-0.014, 5.539, -5.871], [-1.962, 6.94, -5.902], [-5.862, 6.942, -5.89], [1.95, 6.911, -5.855], [-1.96, 8.317, -3.921], [-5.881, 8.317, -3.921], [-1.96, 2.772, -3.921], [-3.921, 4.158, -3.921], [-3.921, 9.703, -3.921], [0.0, 4.158, -3.921], [-3.921, 5.545, -1.96], [0.0, 0.0, -1.96], [0.0, 5.545, -1.96], [-1.96, 6.931, -1.96], [-5.881, 6.931, -1.96], [1.96, 6.931, -1.96], [-1.96, 8.317, 0.0], [-5.881, 8.317, 0.0], [-1.96, 2.772, 0.0], [-3.921, 4.158, 0.0], [-3.921, 9.703, 0.0], [0.0, 4.158, 0.0], [-3.921, 5.545, 1.96], [-7.841, 5.545, 1.96], [0.0, 5.545, 1.96], [-1.96, 6.931, 1.96], [-5.881, 6.931, 1.96], [1.96, 6.931, 1.96], [-1.96, 8.317, 3.921], [1.96, 2.772, 3.921], [-1.96, 2.772, 3.921], [-3.921, 4.158, 3.921], [-3.921, 9.703, 3.921], [0.0, 4.158, 3.921], [-3.917, 5.546, 5.898], [-7.837, 5.536, 5.895], [-0.0, 5.57, 5.846], [-1.963, 6.952, 5.916], [-5.883, 6.929, 5.868], [1.975, 6.929, 5.884], [-0.006, 4.164, 7.773], [-3.911, 9.666, 7.84], [-3.917, 4.173, 7.875], [-1.981, 2.771, 7.845], [-5.871, 8.3, 7.828], [-1.946, 8.295, 7.928], [-0.083, 5.597, 9.707], [-5.668, 6.873, 9.749], [-3.891, 11.061, 9.878], [-3.806, 5.416, 9.942], [1.845, 6.986, 9.861], [-1.985, 7.063, 10.011], [0.175, 2.942, 10.749], [-5.098, 3.764, 12.052], [-2.31, 2.915, 12.132], [-4.166, 7.236, 12.328], [-3.955, 10.494, 12.304], [-0.056, 6.027, 12.524], [1.862, 3.854, 13.114], [-2.575, 4.95, 13.761], [-0.345, 2.208, 14.159], [-1.999, 7.355, 14.214], [-4.913, 5.182, 14.547], [1.518, 5.489, 14.836], [-3.551, 9.637, 15.16], [-3.505, 2.633, 15.4], [-0.84, 4.943, 15.849], [-5.753, 7.3, 15.818], [-3.23, 6.275, 16.747], [1.455, 4.108, 17.323], [2.865, 6.54, 16.895], [-1.244, 9.18, 17.652], [-0.453, 6.579, 18.712], [-6.427, 6.295, 18.401], [-1.702, 3.388, 18.428], [-3.781, 8.783, 19.375], [0.862, 3.521, 19.985], [-2.995, 6.152, 20.126], [-4.459, 3.839, 20.514], [2.464, 6.139, 20.656], [-5.784, 7.146, 21.735], [-0.85, 4.751, 21.926], [0.676, 7.508, 22.497], [-3.243, 10.172, 21.926], [-2.509, 7.498, 22.696], [-0.477, 1.972, 24.073], [-4.292, 4.631, 23.858], [2.369, 4.396, 23.934], [-1.558, 4.578, 24.817], [-5.154, 7.281, 24.706], [-6.359, 5.561, 26.65], [0.06, 6.965, 25.261]]}}], "notes_on_the_results": {"notes": ["the chemical potentials given are in the middle of the range that the two crystals allow; the search could add or remove atoms at those, as if from a reservoir, and the interface energy includes what that gained; had the two crystals been their only source, with pure elements left over, the same cells would give about −0.5 J/m², or less if those elements reacted in turn", "in all of its cells the two crystals have mixed, so the interface isn't abrupt: the barrier there is that of the mixed layer found, and not of the contact's own crystal and face, and the interface energy includes the heat of that reaction, as far as this thin cell and short search let it go"]}, "run_times": ["structure search with the learned potential PET-MAD, 2 runs (120 to 132 atoms): 514 to 554 s each on 16 vCPUs (AMD EPYC).", "r²SCAN relaxation in our DFT code, 2 runs (120 to 132 atoms): 143 to 297 s each on 16 vCPUs (AMD EPYC, Intel Xeon).", "r²SCAN single point in our DFT code (132 atoms): 1,728 s on 16 vCPUs (Intel Xeon).", "r²SCAN single point in our DFT code (120 atoms): 166 s on 16 vCPUs (AMD EPYC)."]}